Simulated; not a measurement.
{"material": "amorphous Ga₀.₉Zr₀.₁O₁.₅₅ on monolayer WS₂", "family": "amorphous insulators on monolayer channels", "design": {"channel": "WS2", "host": "Ga", "guest": "Zr", "share": 0.1, "nitrogen": 0}, "what": "one cell of amorphous Ga₀.₉Zr₀.₁O₁.₅₅", "formula": "Ga42Zr5O73", "method": "Quenched from the melt with the learned potential PET-MAD, which also gave the vibrations, and relaxed with its cell in r²SCAN (our DFT code). The gap with vibrations is from one snapshot, so its difference from the gap at rest is noisy. A gap is at Γ. It passes over one filled level for every 20 anions, and up to as many empty ones that are spread over fewer than ten atoms. The optical permittivity is from r²SCAN in VASP.", "check_against_measurements": {"summary": "This method failed its check, against 20 barriers for holes by photoemission on MoS₂ and WS₂ of one or more layers. A change of insulator was 1.31 eV off (root mean square), where 0.5 was allowed and predicting no change gives 1.28. The values were 1.0 eV off, and the worst, one each of TiO₂ and ZnO, 2.5 eV. Three changes of channel on silica were 0.95 eV off, against 0.57. Six conduction edges by internal photoemission were from 0.4 eV too low to 1.4 eV too high. These figures are from before hydrogen was tethered to the anions in the melt. The channel's gap, which the barrier for electrons subtracts, is unchecked, as are the density, the permittivity and the bonds.", "properties": {}}, "caveats": ["By our own rule, a cell is partly crystallised if its cations' strongest Bragg peak is over half a perfect crystal's. Glassy ones have 0.15 to 0.4 of it, and some lie between.", "The hybrid's gaps of these glasses can miss those of real films by about 2 eV either way. Silica's is 9.9 eV against a measured 8.9 (Afanas'ev and Stesmans, 2000)."], "quench_ps": 14.7, "partly_crystallised": false, "density_g_cm3": 5.227, "optical_permittivity_zz": 3.64, "gap_ev": {"r2scan": 2.927, "hse06": 4.071, "dielectric_dependent_pbe0": 5.059, "dielectric_dependent_pbe0_with_vibrations": 4.588}, "cations": {"Ga": {"anions_around": 4.548, "median_bond_angstrom": 1.884}, "Zr": {"anions_around": 6.8, "median_bond_angstrom": 2.139}}, "largest_force_left_ev_angstrom": 0.04, "structure_from_learned_potential": {"lattice_angstrom": [[11.346, 0.0, 0.0], [0.0, 11.346, 0.0], [0.0, 0.0, 11.346]], "sites_fractional": [["O", 0.7803, 0.3445, 0.394], ["O", 0.6631, 0.0395, 0.0807], ["O", 0.9544, 0.6481, 0.7435], ["O", 0.5454, 0.3316, 0.3323], ["O", 0.0232, 0.8368, 0.5741], ["O", 0.938, 0.5137, 0.3603], ["O", 0.8013, 0.4727, 0.147], ["Ga", 0.5178, 0.0483, 0.1568], ["O", 0.5449, 0.7959, 0.3277], ["O", 0.1041, 0.1036, 0.6722], ["O", 0.1174, 0.5086, 0.5561], ["O", 0.9434, 0.9115, 0.799], ["O", 0.4867, 0.0326, 0.3164], ["O", 0.4411, 0.1794, 0.0966], ["Ga", 0.3578, 0.9174, 0.9627], ["O", 0.6192, 0.8554, 0.8683], ["Ga", 0.7158, 0.6111, 0.1766], ["Ga", 0.0364, 0.8075, 0.7351], ["Zr", 0.7685, 0.5064, 0.4864], ["Zr", 0.1714, 0.7519, 0.0741], ["O", 0.3111, 0.7265, 0.201], ["Ga", 0.6152, 0.7039, 0.9359], ["Ga", 0.2375, 0.4091, 0.9254], ["Ga", 0.6401, 0.2437, 0.4367], ["Ga", 0.4144, 0.1861, 0.8887], ["Zr", 0.5491, 0.5595, 0.6687], ["Ga", 0.5378, 0.4142, 0.8952], ["O", 0.898, 0.4373, 0.5923], ["O", 0.8686, 0.2659, 0.0202], ["Ga", 0.1318, 0.449, 0.1874], ["Ga", 0.5234, 0.9396, 0.7487], ["Ga", 0.9902, 0.968, 0.2648], ["O", 0.1666, 0.7161, 0.7505], ["O", 0.9058, 0.8472, 0.3467], ["Zr", 0.9721, 0.6853, 0.2912], ["Zr", 0.701, 0.2221, 0.7752], ["Ga", 0.3977, 0.8101, 0.5584], ["O", 0.7261, 0.8856, 0.5273], ["O", 0.029, 0.3424, 0.2605], ["O", 0.7238, 0.2576, 0.5933], ["Ga", 0.7967, 0.1352, 0.116], ["O", 0.258, 0.1536, 0.9325], ["Ga", 0.0693, 0.4105, 0.4198], ["O", 0.7862, 0.0871, 0.8589], ["O", 0.1298, 0.3387, 0.8224], ["Ga", 0.395, 0.0685, 0.4621], ["O", 0.9179, 0.0908, 0.2028], ["O", 0.3862, 0.3574, 0.9205], ["O", 0.4982, 0.1969, 0.5185], ["Ga", 0.3998, 0.406, 0.365], ["Ga", 0.4244, 0.2948, 0.6215], ["O", 0.208, 0.5675, 0.9269], ["Ga", 0.9439, 0.0692, 0.768], ["Ga", 0.1229, 0.1293, 0.5059], ["O", 0.8827, 0.0877, 0.6092], ["O", 0.4273, 0.5669, 0.3299], ["O", 0.5783, 0.4243, 0.0593], ["O", 0.0353, 0.1339, 0.8997], ["Ga", 0.5522, 0.6406, 0.4038], ["O", 0.6951, 0.2553, 0.165], ["O", 0.2706, 0.169, 0.4617], ["Ga", 0.7308, 0.0455, 0.5752], ["Ga", 0.2726, 0.5443, 0.5823], ["O", 0.8802, 0.6647, 0.5009], ["O", 0.5286, 0.702, 0.5537], ["O", 0.204, 0.4816, 0.3373], ["O", 0.9494, 0.4735, 0.8898], ["Ga", 0.5274, 0.3118, 0.1691], ["Ga", 0.4681, 0.7735, 0.1836], ["O", 0.5713, 0.2306, 0.8921], ["O", 0.345, 0.2073, 0.7299], ["O", 0.6244, 0.0604, 0.7012], ["O", 0.0915, 0.6051, 0.1657], ["O", 0.343, 0.7545, 0.9575], ["Ga", 0.8706, 0.3821, 0.2645], ["O", 0.0759, 0.0057, 0.4028], ["O", 0.0612, 0.8425, 0.1774], ["Ga", 0.2792, 0.2308, 0.1395], ["O", 0.5425, 0.5851, 0.8558], ["Ga", 0.8733, 0.8298, 0.5048], ["O", 0.4956, 0.9494, 0.539], ["O", 0.5905, 0.6916, 0.1007], ["Ga", 0.3171, 0.6965, 0.809], ["O", 0.4098, 0.8189, 0.7247], ["O", 0.8412, 0.9055, 0.0257], ["O", 0.6997, 0.6054, 0.3375], ["Ga", 0.9807, 0.5793, 0.6012], ["O", 0.0303, 0.7225, 0.9593], ["Ga", 0.1877, 0.1882, 0.7814], ["O", 0.7273, 0.5666, 0.6811], ["O", 0.5946, 0.4918, 0.5057], ["Ga", 0.7373, 0.3659, 0.0402], ["O", 0.718, 0.4018, 0.8728], ["Ga", 0.8812, 0.7574, 0.0086], ["O", 0.448, 0.9126, 0.1006], ["O", 0.3037, 0.6798, 0.4997], ["O", 0.7731, 0.6571, 0.9292], ["O", 0.8519, 0.6981, 0.1586], ["O", 0.8921, 0.2568, 0.7603], ["O", 0.3538, 0.4111, 0.5248], ["O", 0.5317, 0.3821, 0.7156], ["Ga", 0.8956, 0.2659, 0.5925], ["Ga", 0.1352, 0.0716, 0.0133], ["Ga", 0.722, 0.9635, 0.9418], ["Ga", 0.9757, 0.3029, 0.8957], ["O", 0.1798, 0.3536, 0.0684], ["Ga", 0.81, 0.5358, 0.82], ["O", 0.3591, 0.5685, 0.7159], ["O", 0.1265, 0.7289, 0.3732], ["Ga", 0.2705, 0.6425, 0.34], ["O", 0.3594, 0.3482, 0.2174], ["O", 0.1963, 0.9213, 0.9915], ["O", 0.179, 0.1109, 0.1614], ["Ga", 0.5981, 0.9378, 0.4072], ["Ga", 0.1409, 0.866, 0.4614], ["O", 0.0309, 0.268, 0.4959], ["O", 0.6904, 0.0841, 0.4204], ["Ga", 0.0614, 0.5935, 0.8628], ["O", 0.2872, 0.917, 0.4956], ["O", 0.4382, 0.0175, 0.8674]]}, "structure_after_r2scan": {"lattice_angstrom": [[11.279, -0.216, 0.157], [-0.216, 11.014, 0.2], [0.157, 0.2, 11.652]], "sites_fractional": [["O", 0.7639, 0.3534, 0.3883], ["O", 0.6626, 0.039, 0.0901], ["O", 0.9528, 0.6547, 0.7423], ["O", 0.5137, 0.3197, 0.3304], ["O", 0.0293, 0.8426, 0.5666], ["O", 0.9322, 0.5245, 0.3568], ["O", 0.8063, 0.4782, 0.1436], ["Ga", 0.5149, 0.0506, 0.1635], ["O", 0.5459, 0.7911, 0.3266], ["O", 0.1228, 0.1039, 0.6423], ["O", 0.1131, 0.5207, 0.5628], ["O", 0.9469, 0.9049, 0.8022], ["O", 0.4914, 0.0309, 0.3188], ["O", 0.4376, 0.1874, 0.1225], ["Ga", 0.3661, 0.9128, 0.9679], ["O", 0.6129, 0.8581, 0.8841], ["Ga", 0.7188, 0.6148, 0.1811], ["Ga", 0.0428, 0.8181, 0.7221], ["Zr", 0.7655, 0.5097, 0.4849], ["Zr", 0.1834, 0.7323, 0.0688], ["O", 0.3161, 0.7159, 0.1996], ["Ga", 0.6119, 0.6982, 0.9436], ["Ga", 0.2333, 0.4081, 0.9264], ["Ga", 0.6286, 0.2524, 0.4345], ["Ga", 0.4063, 0.1887, 0.8842], ["Zr", 0.5518, 0.5606, 0.6728], ["Ga", 0.5409, 0.4118, 0.9056], ["O", 0.9, 0.4368, 0.5775], ["O", 0.8718, 0.2579, 0.0167], ["Ga", 0.146, 0.4261, 0.1954], ["Ga", 0.526, 0.9375, 0.7599], ["Ga", 0.0253, 0.9896, 0.2468], ["O", 0.1688, 0.7248, 0.7567], ["O", 0.933, 0.8543, 0.342], ["Zr", 0.9864, 0.697, 0.2764], ["Zr", 0.6956, 0.2315, 0.7729], ["Ga", 0.4063, 0.8117, 0.5588], ["O", 0.7338, 0.8915, 0.5133], ["O", 0.0194, 0.3399, 0.2707], ["O", 0.7268, 0.2594, 0.5969], ["Ga", 0.802, 0.1319, 0.1269], ["O", 0.2693, 0.1509, 0.9706], ["Ga", 0.0535, 0.4246, 0.4267], ["O", 0.7751, 0.0887, 0.8583], ["O", 0.1331, 0.3436, 0.8156], ["Ga", 0.4011, 0.0708, 0.4572], ["O", 0.8971, 0.0791, 0.2308], ["O", 0.3834, 0.361, 0.9238], ["O", 0.4961, 0.1974, 0.5298], ["Ga", 0.3539, 0.3697, 0.3705], ["Ga", 0.4264, 0.299, 0.6281], ["O", 0.2101, 0.5722, 0.9236], ["Ga", 0.9209, 0.0636, 0.7763], ["Ga", 0.1377, 0.1438, 0.4864], ["O", 0.8799, 0.0833, 0.618], ["O", 0.4173, 0.5483, 0.3378], ["O", 0.5839, 0.4235, 0.0622], ["O", 0.0502, 0.1255, 0.8745], ["Ga", 0.5429, 0.624, 0.4056], ["O", 0.7022, 0.2577, 0.1717], ["O", 0.2878, 0.1917, 0.4277], ["Ga", 0.7256, 0.0511, 0.5716], ["Ga", 0.2718, 0.5439, 0.5863], ["O", 0.8725, 0.6697, 0.5086], ["O", 0.5334, 0.696, 0.5492], ["O", 0.1979, 0.4781, 0.356], ["O", 0.9503, 0.4764, 0.8859], ["Ga", 0.54, 0.3094, 0.1764], ["Ga", 0.4726, 0.7695, 0.1875], ["O", 0.5658, 0.228, 0.8968], ["O", 0.336, 0.2093, 0.7386], ["O", 0.6237, 0.0604, 0.7004], ["O", 0.1046, 0.5908, 0.1693], ["O", 0.3589, 0.7459, 0.9566], ["Ga", 0.8672, 0.3885, 0.2649], ["O", 0.1003, 0.0171, 0.3887], ["O", 0.076, 0.836, 0.1672], ["Ga", 0.2605, 0.2156, 0.1217], ["O", 0.5428, 0.5823, 0.8575], ["Ga", 0.8815, 0.838, 0.4912], ["O", 0.5057, 0.9498, 0.5313], ["O", 0.5931, 0.6899, 0.1046], ["Ga", 0.3199, 0.6916, 0.8123], ["O", 0.4213, 0.8119, 0.7219], ["O", 0.8524, 0.9227, 0.0184], ["O", 0.6933, 0.6001, 0.3367], ["Ga", 0.9755, 0.5881, 0.6028], ["O", 0.0313, 0.7155, 0.9677], ["Ga", 0.1722, 0.1948, 0.7564], ["O", 0.7289, 0.5647, 0.6861], ["O", 0.5908, 0.482, 0.5144], ["Ga", 0.7474, 0.3678, 0.04], ["O", 0.7209, 0.4031, 0.8782], ["Ga", 0.8863, 0.7675, 0.0073], ["O", 0.445, 0.9137, 0.105], ["O", 0.3084, 0.6852, 0.5006], ["O", 0.7738, 0.6643, 0.9312], ["O", 0.8531, 0.7119, 0.1591], ["O", 0.8949, 0.259, 0.7612], ["O", 0.3416, 0.4038, 0.5364], ["O", 0.538, 0.3748, 0.7212], ["Ga", 0.8995, 0.2622, 0.5967], ["Ga", 0.1316, 0.0502, 0.9939], ["Ga", 0.7158, 0.9666, 0.9563], ["Ga", 0.9782, 0.3069, 0.893], ["O", 0.1514, 0.3443, 0.0547], ["Ga", 0.8127, 0.548, 0.8216], ["O", 0.358, 0.5649, 0.7167], ["O", 0.1367, 0.7322, 0.3715], ["Ga", 0.2741, 0.6383, 0.3451], ["O", 0.2916, 0.341, 0.2204], ["O", 0.2021, 0.906, 0.9759], ["O", 0.1389, 0.088, 0.1469], ["Ga", 0.6059, 0.9362, 0.4029], ["Ga", 0.1511, 0.8718, 0.4538], ["O", 0.0325, 0.2707, 0.4959], ["O", 0.6881, 0.0967, 0.4224], ["Ga", 0.0639, 0.6039, 0.8584], ["O", 0.2931, 0.9296, 0.503], ["O", 0.4323, 0.0185, 0.8628]]}, "run_times": ["r²SCAN and HSE06 on the channel in our DFT code, 2 runs (3 to 12 atoms): 22 to 28 s each on 16 vCPUs (AMD EPYC, Intel Xeon).", "melt, quench and vibrations of the glass with PET-MAD, 6 runs (120 atoms): 2,066 to 2,532 s each on 4 vCPUs (AMD EPYC).", "r²SCAN relaxation of the glass in our DFT code, 6 runs (120 atoms): 149 to 357 s each on 16 vCPUs (AMD EPYC, Intel Xeon).", "levels of the glass in our DFT code, once with HSE06 and twice with dielectric-dependent PBE0, 6 runs (120 atoms): 392 to 522 s each on 16 vCPUs (AMD EPYC).", "melt and quench of the film with PET-MAD, 16 runs (142 atoms): 2,165 to 2,818 s each on 4 vCPUs (AMD EPYC).", "relaxation of the sheet on the film with PET-MAD and D3, 16 runs (178 atoms): 409 to 990 s each on 4 vCPUs (AMD EPYC).", "r²SCAN+rVV10 relaxation of the stack in our DFT code, 16 runs (178 atoms): 64 to 151 s each on 16 vCPUs (AMD EPYC, Intel Xeon)."]}